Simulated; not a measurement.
{"formula": "Ca2Mg5Si8O22F2", "space_group": "C2/m", "property": "infrared spectrum", "method": {"name": "r²SCAN, from the harmonic vibrations at Γ and the Born charges", "program": "dft", "known_error": "In our tests of r²SCAN on 200 measured infrared and Raman lines of 41 crystals, half of the frequencies were within 1.6% and nine in ten within 7%, soft ones worst, but no intensity was compared with a measurement."}, "notes": ["By symmetry, the optical modes are 28Ag + 29Bg, seen in Raman spectra alone; and 26Au + 31Bu, seen in infrared spectra alone.", "Only a few kinds of bond are examined in naming a mode's motion, so it may also stretch others.", "The lines are at their harmonic, transverse frequencies. Stability away from Γ wasn't calculated. Intensities are areas, averaged over directions and for a mole of the formula as it's written. A relative one has the largest as 100, and is null where symmetry forbids the line. Brackets give the direction of the field that is absorbed. Only the main shares of the kinetic energy are given.", "The remaining notes are on the crystal's structure and ground state.", "The gap in r²SCAN is typically 20 to 30% too narrow, by our tests."], "values": {"infrared_active_lines": 57, "strongest_line_cm-1": 961, "its_intensity_km_per_mol": 4586, "total_intensity_km_per_mol": 25821, "highest_polar_longitudinal_frequency_cm-1": 1177, "lines": [{"frequency_cm-1": 85, "symmetry": "Bg", "relative_intensity": null, "raman_active": true, "kinetic_energy": "O 42%, Si 28%, Ca 27%"}, {"frequency_cm-1": 121, "symmetry": "Bg", "relative_intensity": null, "raman_active": true, "kinetic_energy": "O 56%, Si 38%"}, {"frequency_cm-1": 122, "symmetry": "Au (∥ b)", "relative_intensity": 0, "raman_active": false, "kinetic_energy": "O 64%, Si 33%"}, {"frequency_cm-1": 126, "symmetry": "Ag", "relative_intensity": null, "raman_active": true, "kinetic_energy": "O 67%, Si 25%"}, {"frequency_cm-1": 136, "symmetry": "Bu (⊥ b)", "relative_intensity": 7, "raman_active": false, "kinetic_energy": "Ca 77%, O 15%"}, {"frequency_cm-1": 142, "symmetry": "Bg", "relative_intensity": null, "raman_active": true, "kinetic_energy": "Ca 49%, O 31%"}, {"frequency_cm-1": 154, "symmetry": "Bu (⊥ b)", "relative_intensity": 0, "raman_active": false, "kinetic_energy": "O 66%"}, {"frequency_cm-1": 161, "symmetry": "Ag", "relative_intensity": null, "raman_active": true, "kinetic_energy": "O 48%, Si 25%, Ca 22%"}, {"frequency_cm-1": 163, "symmetry": "Bg", "relative_intensity": null, "raman_active": true, "kinetic_energy": "O 37%, Ca 27%, Si 23%"}, {"frequency_cm-1": 169, "symmetry": "Bu (⊥ b)", "relative_intensity": 0, "raman_active": false, "kinetic_energy": "O 41%, Mg 18%, F 17%"}, {"frequency_cm-1": 177, "symmetry": "Bu (⊥ b)", "relative_intensity": 0, "raman_active": false, "kinetic_energy": "O 47%, F 27%, Mg 18%"}, {"frequency_cm-1": 182, "symmetry": "Ag", "relative_intensity": null, "raman_active": true, "kinetic_energy": "O 66%, Si 24%"}, {"frequency_cm-1": 185, "symmetry": "Au (∥ b)", "relative_intensity": 0, "raman_active": false, "kinetic_energy": "O 39%, Mg 25%, Si 19%"}, {"frequency_cm-1": 196, "symmetry": "Bg", "relative_intensity": null, "raman_active": true, "kinetic_energy": "O 63%, Ca 17%"}, {"frequency_cm-1": 214, "symmetry": "Bu (⊥ b)", "relative_intensity": 0, "raman_active": false, "kinetic_energy": "O 49%, F 29%"}, {"frequency_cm-1": 214, "symmetry": "Bg", "relative_intensity": null, "raman_active": true, "kinetic_energy": "O 43%, Mg 37%"}, {"frequency_cm-1": 221, "symmetry": "Au (∥ b)", "relative_intensity": 3, "raman_active": false, "kinetic_energy": "O 49%, Ca 28%, Si 15%"}, {"frequency_cm-1": 223, "symmetry": "Ag", "relative_intensity": null, "raman_active": true, "kinetic_energy": "Ca 44%, O 43%"}, {"frequency_cm-1": 225, "symmetry": "Bu (⊥ b)", "relative_intensity": 1, "raman_active": false, "kinetic_energy": "O 48%, Si 24%, Ca 17%"}, {"frequency_cm-1": 231, "symmetry": "Au (∥ b)", "relative_intensity": 3, "raman_active": false, "kinetic_energy": "Ca 46%, O 32%"}, {"frequency_cm-1": 238, "symmetry": "Ag", "relative_intensity": null, "raman_active": true, "kinetic_energy": "O 69%, Si 23%"}, {"frequency_cm-1": 240, "symmetry": "Bu (⊥ b)", "relative_intensity": 3, "raman_active": false, "kinetic_energy": "O 53%, Mg 26%, Si 15%"}, {"frequency_cm-1": 248, "symmetry": "Bu (⊥ b)", "relative_intensity": 2, "raman_active": false, "kinetic_energy": "O 46%, Mg 26%"}, {"frequency_cm-1": 249, "symmetry": "Bg", "relative_intensity": null, "raman_active": true, "kinetic_energy": "O 46%, Mg 45%"}, {"frequency_cm-1": 249, "symmetry": "Ag", "relative_intensity": null, "raman_active": true, "kinetic_energy": "O 49%, Si 29%"}, {"frequency_cm-1": 259, "symmetry": "Au (∥ b)", "relative_intensity": 0, "raman_active": false, "kinetic_energy": "O 65%"}, {"frequency_cm-1": 262, "symmetry": "Bg", "relative_intensity": null, "raman_active": true, "kinetic_energy": "O 57%, Mg 16%, F 15%"}, {"frequency_cm-1": 274, "symmetry": "Bu (⊥ b)", "relative_intensity": 0, "raman_active": false, "kinetic_energy": "O 50%, Mg 28%"}, {"frequency_cm-1": 284, "symmetry": "Au (∥ b)", "relative_intensity": 2, "raman_active": false, "kinetic_energy": "O 54%, F 19%"}, {"frequency_cm-1": 284, "symmetry": "Bg", "relative_intensity": null, "raman_active": true, "kinetic_energy": "O 35%, F 34%, Mg 15%"}, {"frequency_cm-1": 291, "symmetry": "Ag", "relative_intensity": null, "raman_active": true, "kinetic_energy": "O 65%"}, {"frequency_cm-1": 300, "symmetry": "Bu (⊥ b)", "relative_intensity": 0, "raman_active": false, "kinetic_energy": "O 33%, Mg 31%, Ca 24%"}, {"frequency_cm-1": 302, "symmetry": "Bg", "relative_intensity": null, "raman_active": true, "kinetic_energy": "O 49%, F 31%"}, {"frequency_cm-1": 303, "symmetry": "Ag", "relative_intensity": null, "raman_active": true, "kinetic_energy": "O 62%"}, {"frequency_cm-1": 304, "symmetry": "Au (∥ b)", "relative_intensity": 0, "raman_active": false, "kinetic_energy": "O 61%, Mg 25%"}, {"frequency_cm-1": 304, "symmetry": "Ag", "relative_intensity": null, "raman_active": true, "kinetic_energy": "F 41%, O 41%"}, {"frequency_cm-1": 318, "symmetry": "Ag", "relative_intensity": null, "raman_active": true, "kinetic_energy": "O 37%, Mg 29%, F 28%"}, {"frequency_cm-1": 320, "symmetry": "Au (∥ b)", "relative_intensity": 5, "raman_active": false, "kinetic_energy": "O 53%, Mg 32%"}, {"frequency_cm-1": 323, "symmetry": "Bg", "relative_intensity": null, "raman_active": true, "kinetic_energy": "O 36%, Ca 33%, Si 16%"}, {"frequency_cm-1": 335, "symmetry": "Bu (⊥ b)", "relative_intensity": 6, "raman_active": false, "kinetic_energy": "O 44%, Mg 31%, Ca 15%"}, {"frequency_cm-1": 339, "symmetry": "Ag", "relative_intensity": null, "raman_active": true, "kinetic_energy": "O 52%, F 35%"}, {"frequency_cm-1": 341, "symmetry": "Au (∥ b)", "relative_intensity": 0, "raman_active": false, "kinetic_energy": "O 48%, Si 31%, Mg 18%"}, {"frequency_cm-1": 347, "symmetry": "Bu (⊥ b)", "relative_intensity": 6, "raman_active": false, "kinetic_energy": "Mg 38%, O 29%, F 26%"}, {"frequency_cm-1": 348, "symmetry": "Ag", "relative_intensity": null, "raman_active": true, "kinetic_energy": "O 68%, F 17%"}, {"frequency_cm-1": 349, "symmetry": "Bg", "relative_intensity": null, "raman_active": true, "kinetic_energy": "Mg 61%, O 24%"}, {"frequency_cm-1": 352, "symmetry": "Bg", "relative_intensity": null, "raman_active": true, "kinetic_energy": "O 39%, Mg 39%"}, {"frequency_cm-1": 358, "symmetry": "Bu (⊥ b)", "relative_intensity": 5, "raman_active": false, "kinetic_energy": "O 57%, Mg 39%"}, {"frequency_cm-1": 358, "symmetry": "Au (∥ b)", "relative_intensity": 7, "raman_active": false, "kinetic_energy": "Mg 41%, O 30%, Si 16%"}, {"frequency_cm-1": 361, "symmetry": "Bg", "relative_intensity": null, "raman_active": true, "kinetic_energy": "O 81%"}, {"frequency_cm-1": 366, "symmetry": "Bu (⊥ b)", "relative_intensity": 12, "raman_active": false, "kinetic_energy": "O 56%, Mg 32%"}, {"frequency_cm-1": 367, "symmetry": "Ag", "relative_intensity": null, "raman_active": true, "kinetic_energy": "O 66%, Mg 28%"}, {"frequency_cm-1": 376, "symmetry": "Bg", "relative_intensity": null, "raman_active": true, "kinetic_energy": "O 54%, Mg 37%"}, {"frequency_cm-1": 385, "symmetry": "Ag", "relative_intensity": null, "raman_active": true, "kinetic_energy": "O 70%, F 24%"}, {"frequency_cm-1": 386, "symmetry": "Au (∥ b)", "relative_intensity": 0, "raman_active": false, "kinetic_energy": "O 49%, Mg 25%, F 15%"}, {"frequency_cm-1": 388, "symmetry": "Bu (⊥ b)", "relative_intensity": 4, "raman_active": false, "kinetic_energy": "Mg 40%, O 35%"}, {"frequency_cm-1": 396, "symmetry": "Bu (⊥ b)", "relative_intensity": 2, "raman_active": false, "kinetic_energy": "O 53%, Mg 30%"}, {"frequency_cm-1": 403, "symmetry": "Bu (⊥ b)", "relative_intensity": 19, "raman_active": false, "kinetic_energy": "Mg 49%, O 42%"}, {"frequency_cm-1": 407, "symmetry": "Au (∥ b)", "relative_intensity": 2, "raman_active": false, "kinetic_energy": "O 68%, Mg 20%"}, {"frequency_cm-1": 410, "symmetry": "Bg", "relative_intensity": null, "raman_active": true, "kinetic_energy": "O 60%, Mg 34%"}, {"frequency_cm-1": 414, "symmetry": "Ag", "relative_intensity": null, "raman_active": true, "kinetic_energy": "Mg 51%, O 34%"}, {"frequency_cm-1": 416, "symmetry": "Au (∥ b)", "relative_intensity": 3, "raman_active": false, "kinetic_energy": "O 68%"}, {"frequency_cm-1": 431, "symmetry": "Bu (⊥ b)", "relative_intensity": 6, "raman_active": false, "kinetic_energy": "O 55%, Mg 29%"}, {"frequency_cm-1": 438, "symmetry": "Bg", "relative_intensity": null, "raman_active": true, "kinetic_energy": "O 45%, Mg 28%, Si 26%"}, {"frequency_cm-1": 439, "symmetry": "Ag", "relative_intensity": null, "raman_active": true, "kinetic_energy": "O 63%, Si 32%"}, {"frequency_cm-1": 440, "symmetry": "Au (∥ b)", "relative_intensity": 1, "raman_active": false, "kinetic_energy": "O 55%, Si 33%"}, {"frequency_cm-1": 460, "symmetry": "Bu (⊥ b)", "relative_intensity": 65, "raman_active": false, "kinetic_energy": "O 66%, Si 19%, Mg 15%"}, {"frequency_cm-1": 466, "symmetry": "Au (∥ b)", "relative_intensity": 43, "raman_active": false, "kinetic_energy": "O 65%, Si 23%"}, {"frequency_cm-1": 475, "symmetry": "Bg", "relative_intensity": null, "raman_active": true, "kinetic_energy": "O 62%, Si 23%"}, {"frequency_cm-1": 478, "symmetry": "Bu (⊥ b)", "relative_intensity": 3, "raman_active": false, "kinetic_energy": "Mg 53%, O 32%"}, {"frequency_cm-1": 494, "symmetry": "Ag", "relative_intensity": null, "raman_active": true, "kinetic_energy": "O 79%, Si 18%"}, {"frequency_cm-1": 501, "symmetry": "Bg", "relative_intensity": null, "raman_active": true, "kinetic_energy": "O 61%, Si 32%"}, {"frequency_cm-1": 502, "symmetry": "Au (∥ b)", "relative_intensity": 10, "raman_active": false, "kinetic_energy": "O 74%, Si 16%"}, {"frequency_cm-1": 507, "symmetry": "Bu (⊥ b)", "relative_intensity": 0, "raman_active": false, "kinetic_energy": "O 86%"}, {"frequency_cm-1": 509, "symmetry": "Au (∥ b)", "relative_intensity": 1, "raman_active": false, "kinetic_energy": "O 85%"}, {"frequency_cm-1": 516, "symmetry": "Bu (⊥ b)", "relative_intensity": 6, "raman_active": false, "kinetic_energy": "O 78%"}, {"frequency_cm-1": 518, "symmetry": "Bg", "relative_intensity": null, "raman_active": true, "kinetic_energy": "O 95%"}, {"frequency_cm-1": 523, "symmetry": "Ag", "relative_intensity": null, "raman_active": true, "kinetic_energy": "O 95%"}, {"frequency_cm-1": 532, "symmetry": "Ag", "relative_intensity": null, "raman_active": true, "kinetic_energy": "O 84%"}, {"frequency_cm-1": 536, "symmetry": "Bu (⊥ b)", "relative_intensity": 3, "raman_active": false, "kinetic_energy": "O 71%, Si 20%"}, {"frequency_cm-1": 536, "symmetry": "Bg", "relative_intensity": null, "raman_active": true, "kinetic_energy": "O 69%, Si 23%"}, {"frequency_cm-1": 538, "symmetry": "Au (∥ b)", "relative_intensity": 0, "raman_active": false, "kinetic_energy": "O 73%"}, {"frequency_cm-1": 585, "symmetry": "Ag", "relative_intensity": null, "raman_active": true, "kinetic_energy": "O 70%"}, {"frequency_cm-1": 655, "symmetry": "Bg", "relative_intensity": null, "raman_active": true, "kinetic_energy": "O 59%, Si 34%"}, {"frequency_cm-1": 658, "symmetry": "Bu (⊥ b)", "relative_intensity": 4, "raman_active": false, "kinetic_energy": "O 63%, Si 27%"}, {"frequency_cm-1": 671, "symmetry": "Au (∥ b)", "relative_intensity": 0, "raman_active": false, "kinetic_energy": "O 71%, Si 28%"}, {"frequency_cm-1": 673, "symmetry": "Ag", "relative_intensity": null, "raman_active": true, "kinetic_energy": "O 77%, Si 22%"}, {"frequency_cm-1": 735, "symmetry": "Au (∥ b)", "relative_intensity": 2, "raman_active": false, "kinetic_energy": "Si 84%, O 16%", "motion": "stretches Si–O"}, {"frequency_cm-1": 745, "symmetry": "Ag", "relative_intensity": null, "raman_active": true, "kinetic_energy": "Si 82%, O 18%", "motion": "stretches Si–O"}, {"frequency_cm-1": 748, "symmetry": "Bu (⊥ b)", "relative_intensity": 1, "raman_active": false, "kinetic_energy": "Si 73%, O 27%", "motion": "stretches Si–O"}, {"frequency_cm-1": 752, "symmetry": "Bg", "relative_intensity": null, "raman_active": true, "kinetic_energy": "Si 82%, O 17%", "motion": "stretches Si–O"}, {"frequency_cm-1": 757, "symmetry": "Bu (⊥ b)", "relative_intensity": 5, "raman_active": false, "kinetic_energy": "Si 74%, O 25%", "motion": "stretches Si–O"}, {"frequency_cm-1": 767, "symmetry": "Ag", "relative_intensity": null, "raman_active": true, "kinetic_energy": "Si 65%, O 35%", "motion": "stretches Si–O"}, {"frequency_cm-1": 902, "symmetry": "Bg", "relative_intensity": null, "raman_active": true, "kinetic_energy": "O 77%, Si 22%", "motion": "stretches Si–O"}, {"frequency_cm-1": 909, "symmetry": "Au (∥ b)", "relative_intensity": 12, "raman_active": false, "kinetic_energy": "O 77%, Si 22%", "motion": "stretches Si–O"}, {"frequency_cm-1": 917, "symmetry": "Bu (⊥ b)", "relative_intensity": 18, "raman_active": false, "kinetic_energy": "O 72%, Si 28%", "motion": "stretches Si–O"}, {"frequency_cm-1": 926, "symmetry": "Ag", "relative_intensity": null, "raman_active": true, "kinetic_energy": "O 71%, Si 29%", "motion": "stretches Si–O"}, {"frequency_cm-1": 941, "symmetry": "Bg", "relative_intensity": null, "raman_active": true, "kinetic_energy": "O 67%, Si 33%", "motion": "stretches Si–O"}, {"frequency_cm-1": 959, "symmetry": "Au (∥ b)", "relative_intensity": 1, "raman_active": false, "kinetic_energy": "O 76%, Si 24%", "motion": "stretches Si–O"}, {"frequency_cm-1": 960, "symmetry": "Bg", "relative_intensity": null, "raman_active": true, "kinetic_energy": "O 75%, Si 25%", "motion": "stretches Si–O"}, {"frequency_cm-1": 961, "symmetry": "Bu (⊥ b)", "relative_intensity": 100, "raman_active": false, "kinetic_energy": "O 74%, Si 26%", "motion": "stretches Si–O"}, {"frequency_cm-1": 962, "symmetry": "Ag", "relative_intensity": null, "raman_active": true, "kinetic_energy": "O 74%, Si 26%", "motion": "stretches Si–O"}, {"frequency_cm-1": 970, "symmetry": "Bu (⊥ b)", "relative_intensity": 75, "raman_active": false, "kinetic_energy": "O 60%, Si 39%", "motion": "stretches Si–O"}, {"frequency_cm-1": 988, "symmetry": "Au (∥ b)", "relative_intensity": 41, "raman_active": false, "kinetic_energy": "O 71%, Si 29%", "motion": "stretches Si–O"}, {"frequency_cm-1": 1023, "symmetry": "Bg", "relative_intensity": null, "raman_active": true, "kinetic_energy": "O 59%, Si 41%", "motion": "stretches Si–O"}, {"frequency_cm-1": 1027, "symmetry": "Ag", "relative_intensity": null, "raman_active": true, "kinetic_energy": "O 62%, Si 38%", "motion": "stretches Si–O"}, {"frequency_cm-1": 1033, "symmetry": "Bu (⊥ b)", "relative_intensity": 16, "raman_active": false, "kinetic_energy": "O 60%, Si 40%", "motion": "stretches Si–O"}, {"frequency_cm-1": 1041, "symmetry": "Bg", "relative_intensity": null, "raman_active": true, "kinetic_energy": "O 81%, Si 19%", "motion": "stretches Si–O"}, {"frequency_cm-1": 1041, "symmetry": "Au (∥ b)", "relative_intensity": 10, "raman_active": false, "kinetic_energy": "O 79%, Si 21%", "motion": "stretches Si–O"}, {"frequency_cm-1": 1053, "symmetry": "Ag", "relative_intensity": null, "raman_active": true, "kinetic_energy": "O 60%, Si 39%", "motion": "stretches Si–O"}, {"frequency_cm-1": 1061, "symmetry": "Bu (⊥ b)", "relative_intensity": 0, "raman_active": false, "kinetic_energy": "O 80%, Si 19%", "motion": "stretches Si–O"}, {"frequency_cm-1": 1087, "symmetry": "Ag", "relative_intensity": null, "raman_active": true, "kinetic_energy": "O 75%, Si 25%", "motion": "stretches Si–O"}, {"frequency_cm-1": 1093, "symmetry": "Au (∥ b)", "relative_intensity": 36, "raman_active": false, "kinetic_energy": "O 61%, Si 39%", "motion": "stretches Si–O"}, {"frequency_cm-1": 1114, "symmetry": "Bg", "relative_intensity": null, "raman_active": true, "kinetic_energy": "O 80%, Si 20%", "motion": "stretches Si–O"}, {"frequency_cm-1": 1139, "symmetry": "Au (∥ b)", "relative_intensity": 7, "raman_active": false, "kinetic_energy": "O 74%, Si 26%", "motion": "stretches Si–O"}]}, "structure": {"cell": {"a": 9.82, "b": 17.998, "c": 5.268, "beta": 104.65}, "sites": [["Ca", "4g", 0, 0.2779, 0], ["Mg", "2c", 0, 0, 0.5], ["Mg", "4g", 0, 0.0883, 0], ["Mg", "4h", 0, 0.1762, 0.5], ["Si", "8j", 0.2111, 0.3289, 0.6957], ["Si", "8j", 0.218, 0.4163, 0.2029], ["O", "4i", 0.3405, 0, 0.7926], ["O", "8j", 0.1124, 0.0848, 0.718], ["O", "8j", 0.1185, 0.1698, 0.2244], ["O", "8j", 0.1354, 0.2512, 0.7081], ["O", "8j", 0.1527, 0.3647, 0.3989], ["O", "8j", 0.1551, 0.3807, 0.9117], ["F", "4i", 0.1017, 0, 0.2121]], "relaxed_in": "r²SCAN", "starting_structure": "a measured one from the Crystallography Open Database"}, "ground_state": {"method": "r²SCAN", "program": "dft", "energy_above_hull_meV_per_atom": 0, "magnetic_order": "none"}, "notes_on_the_results": {"notes": ["The Born charges, as means over directions and each element's atoms, are 2.37 for Ca, 2.06 for Mg, 3.18 for Si, −1.74 for O and −1.13 for F. A line's dipole needn't follow from the mean Born charges, since their principal values run from 2.63 to 3.78 for Si and from −3.05 to −0.97 for O."]}, "run_times": {"this_property": ["r²SCAN DFPT Γ-point phonons, permittivity and Born charges with their ground state (39 atoms, 24 k-points, further k-points of its own for the field's response): 2.3 min on 16 vCPUs (AMD EPYC)."]}}